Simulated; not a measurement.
{"material": "Hf₂Cu on GaSb(001)", "family": "metallic compounds on III–V and II–VI semiconductors", "design": {"semiconductor": "GaSb", "face": "(001)", "contact": "Hf2Cu"}, "name": "Hf₂Cu on GaSb(001)", "semiconductor": "GaSb", "semiconductor_face": "(001)", "contact": "Hf2Cu", "contact_structure": "relaxed from COD 1524980", "contact_space_group": "I4/mmm", "spin": "none, so any magnetic order is left out", "terminating_element": null, "segregated_element": null, "method": "Periodic cells of alternating semiconductor and contact, each with two interfaces and its own orientation of the contact, which takes the strain. The learned potential PET-MAD chose each cell's endings and arrangement. Our DFT code then relaxed all but the semiconductor's middle in r²SCAN (PAW, 480 eV). A barrier joins r²SCAN's Fermi level to the bulk's HSE06 band edges through the electrostatic potential in that middle, with spin–orbit coupling in the valence edge. It and the interface energy are means of the cell's two interfaces. The interface energy is against the bulk semiconductor and the strained contact, whose strain energy is the learned potential's, at the chemical potentials given, and against the pure element for any added atoms. A relaxation has settled once its forces are under 0.12 eV/Å and the next step promises under 0.03 eV, or once they are under 0.35 eV/Å and two steps have gained under 0.03 eV.", "check_against_measurements": {"summary": "This method failed its comparison with measurements on such contacts. Against 47 published barriers of cleanly laid contacts on III–V crystals, nearly all pure metals and two on an antimony-covered face, it was 0.30 eV off (root mean square), and 0.19 eV too low on average. The difference between two contacts on one crystal was 0.22 eV off, which is worse than the 0.17 eV of predicting none, though the difference between two semiconductors under one metal did beat that. These compounds, the ordered alloys and interface energies are unchecked. So these values are this method's, and aren't known to be a real contact's.", "properties": {}}, "notes": ["every interface is clean and at 0 K; the search lets the outer 3 to 4 Å of each crystal mix, which for a reactive metal can take up most or all of the contact, as that may be only 11 Å thick", "the search is short and can miss the lowest arrangement, and the barriers have no image lowering or band bending", "the k-mesh is shifted to leave out the zone's centre, so states at a band's very edge aren't sampled; a negative barrier means that the Fermi level lies in the band, and its size is rough", "VASP supplied the band edges' small steps from the k-mesh to the true extrema, and the spin–orbit shift"], "caution": "Some of these results are doubtful; see the notes after them.", "electron_barrier_eV": 0.35, "hole_barrier_eV": 0.18, "hse06_band_gap_eV": 0.54, "interface_energy_J_per_m2": 0.23, "values_are": "means over the cells", "cells_without_a_result": 0, "barrier_standard_error_eV": 0.08, "barrier_standard_error_is": "from the 0.14 eV by which such a contact's cells usually scatter", "chemical_potentials_against_the_elements_eV": {"Ga": -0.23, "Sb": -0.23, "Hf": -0.12, "Cu": -0.23}, "cells": [{"contact_face": "(001)", "contact_strains_percent": [-2.9, -2.9], "area_angstrom2": 37.6, "formula": "Cu8Ga18Hf24Sb18", "electron_barrier_eV": 0.25, "hole_barrier_eV": 0.29, "interface_energy_J_per_m2": 0.1, "k_mesh": [4, 4, 1], "largest_force_eV_per_angstrom": 0.088, "relaxation_settled": true, "thickest_mixed_layer_angstrom": 0.6, "contact_atoms": 32, "contact_atoms_over_3.6_angstrom_from_the_semiconductors": 19, "structure_from_the_learned_potential": {"lattice_angstrom": [[4.336, 4.336, 0.0], [-4.336, 4.336, 0.0], [-0.006, 2.323, 42.018]], "species": ["Hf", "Hf", "Hf", "Hf", "Hf", "Hf", "Hf", "Hf", "Ga", "Sb", "Sb", "Hf", "Ga", "Sb", "Sb", "Ga", "Ga", "Sb", "Sb", "Ga", "Ga", "Sb", "Sb", "Ga", "Ga", "Sb", "Sb", "Ga", "Ga", "Sb", "Sb", "Ga", "Ga", "Sb", "Sb", "Ga", "Ga", "Sb", "Sb", "Ga", "Sb", "Sb", "Ga", "Ga", "Hf", "Hf", "Hf", "Ga", "Hf", "Hf", "Hf", "Hf", "Cu", "Cu", "Cu", "Cu", "Hf", "Hf", "Hf", "Hf", "Hf", "Hf", "Hf", "Hf", "Cu", "Cu", "Cu", "Cu"], "cartesian_positions_angstrom": [[0.009, 2.011, -17.316], [0.008, 6.347, -17.318], [2.177, 4.174, -17.32], [-2.159, 4.18, -17.284], [2.179, 6.308, -15.137], [-2.159, 6.373, -15.111], [0.002, 8.515, -15.095], [0.017, 4.181, -15.097], [-2.158, 4.06, -13.017], [-0.024, 6.368, -12.897], [0.037, 2.034, -12.898], [2.176, 4.252, -12.664], [2.173, 2.215, -10.877], [-2.17, 4.085, -10.097], [2.168, 4.769, -9.862], [-0.025, 4.306, -8.455], [-4.315, 4.305, -8.45], [0.022, 2.146, -6.906], [-0.021, 6.479, -6.905], [-2.168, 2.168, -5.366], [2.168, 2.168, -5.366], [-2.168, 4.336, -3.833], [2.168, 4.336, -3.833], [0.0, 0.0, -2.3], [0.0, 4.336, -2.3], [0.0, 2.168, -0.766], [0.0, 6.504, -0.766], [-2.168, 2.168, 0.766], [2.168, 2.168, 0.766], [-2.168, 4.336, 2.3], [2.168, 4.336, 2.3], [0.0, 0.0, 3.833], [0.0, 4.336, 3.833], [0.0, 2.168, 5.366], [0.0, 6.504, 5.366], [-2.168, 2.167, 6.916], [2.168, 2.167, 6.914], [2.442, 4.333, 8.431], [-2.434, 4.336, 8.431], [0.004, 4.337, 9.35], [0.003, 6.494, 11.078], [-0.002, 2.174, 11.077], [2.544, 4.332, 11.247], [-2.538, 4.336, 11.248], [0.002, 4.332, 13.15], [-2.167, 6.499, 13.221], [-2.167, 2.165, 13.222], [-4.332, 4.334, 13.81], [2.139, 4.333, 15.468], [-2.131, 4.333, 15.468], [0.004, 2.217, 15.489], [0.003, 6.45, 15.49], [-2.167, 2.166, 17.222], [-4.334, 4.333, 17.19], [0.002, 4.334, 17.272], [-2.167, 6.502, 17.223], [0.002, 2.156, 19.006], [-2.172, 4.333, 19.002], [2.177, 4.333, 19.003], [0.003, 6.51, 19.007], [-2.165, 2.166, 21.185], [-4.333, 4.333, 21.186], [0.003, 4.333, 21.175], [-2.165, 6.5, 21.181], [-0.008, 6.5, 22.959], [2.167, 4.326, 22.957], [-2.164, 4.341, 22.962], [0.01, 2.168, 22.96]]}, "structure_relaxed_in_r2scan": {"lattice_angstrom": [[4.336, 4.336, 0.0], [-4.336, 4.336, 0.0], [0.001, 2.357, 41.999]], "species": ["Hf", "Hf", "Hf", "Hf", "Hf", "Hf", "Hf", "Hf", "Ga", "Sb", "Sb", "Hf", "Ga", "Sb", "Sb", "Ga", "Ga", "Sb", "Sb", "Ga", "Ga", "Sb", "Sb", "Ga", "Ga", "Sb", "Sb", "Ga", "Ga", "Sb", "Sb", "Ga", "Ga", "Sb", "Sb", "Ga", "Ga", "Sb", "Sb", "Ga", "Sb", "Sb", "Ga", "Ga", "Hf", "Hf", "Hf", "Ga", "Hf", "Hf", "Hf", "Hf", "Cu", "Cu", "Cu", "Cu", "Hf", "Hf", "Hf", "Hf", "Hf", "Hf", "Hf", "Hf", "Cu", "Cu", "Cu", "Cu"], "cartesian_positions_angstrom": [[0.0, 1.985, -17.265], [-0.0, 6.321, -17.269], [2.168, 4.155, -17.298], [-2.168, 4.161, -17.23], [2.161, 6.297, -15.066], [-2.161, 6.333, -15.041], [0.001, 8.494, -15.043], [-0.001, 4.155, -15.044], [-2.17, 4.033, -12.868], [-0.018, 6.341, -12.769], [0.018, 2.005, -12.776], [2.165, 4.219, -12.646], [2.166, 2.309, -10.755], [-2.168, 4.169, -10.013], [2.17, 4.9, -9.835], [0.02, 4.288, -8.422], [-4.354, 4.287, -8.421], [0.025, 2.123, -6.886], [-0.025, 6.458, -6.885], [-2.168, 2.168, -5.366], [2.168, 2.168, -5.366], [-2.168, 4.336, -3.833], [2.168, 4.336, -3.833], [0.0, 0.0, -2.3], [0.0, 4.336, -2.3], [0.0, 2.168, -0.766], [0.0, 6.504, -0.766], [-2.168, 2.168, 0.766], [2.168, 2.168, 0.766], [-2.168, 4.336, 2.3], [2.168, 4.336, 2.3], [0.0, 0.0, 3.833], [0.0, 4.336, 3.833], [0.0, 2.168, 5.366], [0.0, 6.504, 5.366], [-2.168, 2.168, 6.901], [2.168, 2.17, 6.901], [2.461, 4.338, 8.419], [-2.455, 4.338, 8.418], [0.003, 4.339, 9.23], [0.002, 6.496, 11.03], [0.006, 2.181, 11.031], [2.478, 4.339, 11.211], [-2.471, 4.339, 11.206], [0.002, 4.339, 13.159], [-2.164, 6.507, 13.194], [-2.165, 2.172, 13.189], [-4.332, 4.338, 13.786], [2.131, 4.342, 15.447], [-2.127, 4.336, 15.452], [0.003, 2.212, 15.483], [0.001, 6.465, 15.483], [-2.166, 2.17, 17.23], [-4.338, 4.34, 17.177], [0.005, 4.34, 17.259], [-2.167, 6.508, 17.229], [0.004, 2.172, 19.01], [-2.176, 4.34, 18.991], [2.18, 4.339, 18.993], [-0.002, 6.508, 19.009], [-2.166, 2.162, 21.18], [-4.325, 4.339, 21.169], [-0.007, 4.338, 21.16], [-2.166, 6.514, 21.179], [-0.009, 6.506, 22.954], [2.161, 4.333, 22.954], [-2.159, 4.348, 22.962], [0.011, 2.178, 22.954]]}}, {"contact_face": "(001)", "contact_strains_percent": [2.3, 2.3], "area_angstrom2": 94.0, "formula": "Cu18Ga45Hf54Sb46", "electron_barrier_eV": 0.45, "hole_barrier_eV": 0.09, "interface_energy_J_per_m2": 0.33, "rough_electron_barriers_at_the_semiconductors_upper_and_lower_faces_from_the_field_in_its_middle_eV": [0.52, 0.37], "k_mesh": [4, 4, 1], "largest_force_eV_per_angstrom": 0.11, "relaxation_settled": true, "thickest_mixed_layer_angstrom": 1.1, "contact_atoms": 72, "contact_atoms_over_3.6_angstrom_from_the_semiconductors": 45, "structure_from_the_learned_potential": {"lattice_angstrom": [[4.336, 8.672, 0.0], [-8.672, 4.336, 0.0], [-1.503, -2.813, 42.24]], "species": ["Hf", "Hf", "Hf", "Hf", "Hf", "Hf", "Hf", "Hf", "Hf", "Hf", "Hf", "Hf", "Hf", "Hf", "Hf", "Hf", "Hf", "Hf", "Sb", "Sb", "Sb", "Sb", "Sb", "Ga", "Sb", "Hf", "Ga", "Ga", "Ga", "Ga", "Sb", "Sb", "Sb", "Sb", "Sb", "Ga", "Ga", "Ga", "Ga", "Ga", "Sb", "Sb", "Sb", "Sb", "Sb", "Ga", "Ga", "Ga", "Ga", "Ga", "Sb", "Sb", "Sb", "Sb", "Sb", "Ga", "Ga", "Ga", "Ga", "Ga", "Sb", "Sb", "Sb", "Sb", "Sb", "Ga", "Ga", "Ga", "Ga", "Ga", "Sb", "Sb", "Sb", "Sb", "Sb", "Ga", "Ga", "Ga", "Ga", "Ga", "Sb", "Sb", "Sb", "Sb", "Sb", "Ga", "Ga", "Ga", "Ga", "Ga", "Sb", "Sb", "Sb", "Sb", "Sb", "Ga", "Ga", "Ga", "Ga", "Ga", "Sb", "Sb", "Sb", "Sb", "Ga", "Ga", "Ga", "Sb", "Ga", "Hf", "Hf", "Hf", "Hf", "Hf", "Hf", "Hf", "Hf", "Ga", "Hf", "Hf", "Hf", "Hf", "Hf", "Hf", "Hf", "Hf", "Hf", "Cu", "Cu", "Cu", "Cu", "Cu", "Cu", "Cu", "Cu", "Cu", "Hf", "Hf", "Hf", "Hf", "Hf", "Hf", "Hf", "Hf", "Hf", "Hf", "Hf", "Hf", "Hf", "Hf", "Hf", "Hf", "Hf", "Hf", "Cu", "Cu", "Cu", "Cu", "Cu", "Cu", "Cu", "Cu", "Cu"], "cartesian_positions_angstrom": [[-5.107, 4.133, -17.549], [-2.139, 2.686, -17.523], [-2.261, 9.821, -17.525], [-3.661, 7.021, -17.499], [-5.121, 11.277, -17.492], [0.683, 8.377, -17.479], [-8.012, 5.604, -17.452], [-0.717, 5.54, -17.455], [-6.555, 8.44, -17.37], [-0.05, 10.611, -15.611], [-2.963, 4.848, -15.472], [-5.811, 6.2, -15.447], [-2.902, 12.041, -15.481], [1.406, 6.311, -15.387], [2.808, 9.159, -15.428], [-1.446, 7.688, -15.346], [-4.38, 9.103, -15.274], [-0.014, 3.45, -15.214], [-2.439, 2.672, -13.577], [-1.961, 10.015, -13.512], [3.494, 6.987, -13.45], [-7.793, 5.454, -13.363], [-3.869, 6.729, -13.292], [-6.486, 8.233, -13.224], [-0.249, 5.971, -13.04], [-5.148, 3.985, -12.952], [1.848, 6.605, -11.374], [-2.173, 6.443, -11.276], [-3.204, 2.329, -11.115], [-1.441, 10.767, -10.977], [-6.483, 8.537, -10.317], [-6.401, 4.574, -10.166], [2.052, 8.806, -9.962], [-2.09, 8.599, -9.761], [-2.257, 4.344, -9.743], [-8.63, 4.37, -8.602], [0.113, 4.263, -8.548], [-4.439, 8.689, -8.525], [-4.476, 4.393, -8.325], [0.063, 8.607, -8.246], [-0.013, 10.853, -6.855], [-4.365, 6.577, -6.873], [-4.35, 10.876, -6.987], [0.027, 2.141, -6.942], [0.029, 6.387, -6.88], [2.168, 6.504, -5.366], [-2.168, 2.168, -5.366], [-2.168, 6.504, -5.366], [-2.168, 10.84, -5.366], [-6.504, 6.504, -5.366], [2.168, 8.672, -3.833], [-2.168, 4.336, -3.833], [-2.168, 8.672, -3.833], [-6.504, 4.336, -3.833], [-6.504, 8.672, -3.833], [-4.336, 8.672, -2.3], [0.0, 0.0, -2.3], [0.0, 4.336, -2.3], [0.0, 8.672, -2.3], [-4.336, 4.336, -2.3], [-4.336, 10.84, -0.766], [0.0, 2.168, -0.766], [0.0, 6.504, -0.766], [0.0, 10.84, -0.766], [-4.336, 6.504, -0.766], [-2.168, 6.504, 0.766], [-2.168, 10.84, 0.766], [-6.504, 6.504, 0.766], [2.168, 6.504, 0.766], [-2.168, 2.168, 0.766], [-2.168, 8.672, 2.3], [-6.504, 4.336, 2.3], [-6.504, 8.672, 2.3], [2.168, 8.672, 2.3], [-2.168, 4.336, 2.3], [0.0, 4.336, 3.833], [0.0, 8.672, 3.833], [-4.336, 4.336, 3.833], [-4.336, 8.672, 3.833], [0.0, 0.0, 3.833], [0.0, 6.504, 5.366], [0.0, 10.84, 5.366], [-4.336, 6.504, 5.366], [-4.336, 10.84, 5.366], [0.0, 2.168, 5.366], [-6.492, 6.506, 6.924], [2.17, 6.537, 6.922], [-2.175, 2.088, 6.938], [-2.213, 6.58, 6.872], [-2.13, 10.784, 6.888], [-2.165, 4.367, 8.299], [-6.45, 8.714, 8.444], [-6.494, 4.276, 8.402], [-2.15, 8.673, 8.52], [2.123, 8.628, 8.65], [-0.017, 4.972, 9.71], [-4.327, 9.688, 9.741], [-0.089, 7.494, 9.888], [-4.263, 12.206, 9.906], [-4.274, 4.298, 9.896], [-5.711, 6.056, 11.702], [-0.156, 3.306, 11.788], [-4.371, 2.278, 11.947], [-1.508, 7.755, 12.298], [-1.16, 0.674, 12.052], [-3.123, 4.732, 12.217], [-7.378, 3.951, 12.2], [-4.658, 9.366, 12.39], [1.57, 6.232, 12.864], [-2.231, 10.138, 13.897], [0.809, 8.643, 13.865], [1.863, 3.716, 13.953], [-3.807, 6.927, 13.926], [-2.116, 2.649, 14.002], [-0.829, 5.41, 13.924], [3.71, 7.45, 14.067], [-5.339, 4.251, 14.134], [0.629, 1.237, 14.809], [1.353, 6.324, 15.869], [-4.451, 9.218, 15.868], [-1.514, 7.784, 15.775], [-0.083, 10.659, 16.061], [-2.973, 4.875, 16.048], [-5.776, 6.379, 16.253], [2.683, 9.226, 16.256], [-0.14, 3.514, 16.238], [-2.955, 11.989, 16.285], [-3.477, 7.191, 17.588], [-0.832, 5.854, 17.606], [2.137, 4.334, 17.655], [-5.082, 4.145, 17.768], [-2.335, 2.77, 17.838], [0.632, 1.282, 17.84], [-2.245, 9.663, 17.604], [0.414, 8.353, 17.626], [3.409, 6.897, 17.623], [-1.545, 7.77, 19.46], [1.32, 6.351, 19.379], [-4.403, 9.212, 19.355], [-2.963, 4.964, 19.388], [-0.088, 3.509, 19.377], [-5.833, 6.377, 19.382], [-0.141, 10.605, 19.36], [2.752, 9.179, 19.376], [-2.997, 12.054, 19.372], [-3.73, 7.069, 21.499], [-0.808, 5.602, 21.502], [2.076, 4.178, 21.441], [-5.168, 4.157, 21.402], [-2.27, 2.717, 21.386], [0.627, 1.27, 21.353], [-2.274, 9.964, 21.485], [0.637, 8.511, 21.486], [3.521, 7.052, 21.448], [-6.0, 6.285, 23.06], [-3.017, 4.803, 23.068], [-0.085, 3.321, 23.076], [-3.03, 12.244, 23.148], [-0.032, 10.758, 23.15], [2.896, 9.294, 23.056], [-4.501, 9.272, 23.19], [-1.533, 7.773, 23.192], [1.396, 6.321, 23.157]]}, "structure_relaxed_in_r2scan": {"lattice_angstrom": [[4.336, 8.672, 0.0], [-8.672, 4.336, 0.0], [-1.445, -2.826, 42.424]], "species": ["Hf", "Hf", "Hf", "Hf", "Hf", "Hf", "Hf", "Hf", "Hf", "Hf", "Hf", "Hf", "Hf", "Hf", "Hf", "Hf", "Hf", "Hf", "Sb", "Sb", "Sb", "Sb", "Sb", "Ga", "Sb", "Hf", "Ga", "Ga", "Ga", "Ga", "Sb", "Sb", "Sb", "Sb", "Sb", "Ga", "Ga", "Ga", "Ga", "Ga", "Sb", "Sb", "Sb", "Sb", "Sb", "Ga", "Ga", "Ga", "Ga", "Ga", "Sb", "Sb", "Sb", "Sb", "Sb", "Ga", "Ga", "Ga", "Ga", "Ga", "Sb", "Sb", "Sb", "Sb", "Sb", "Ga", "Ga", "Ga", "Ga", "Ga", "Sb", "Sb", "Sb", "Sb", "Sb", "Ga", "Ga", "Ga", "Ga", "Ga", "Sb", "Sb", "Sb", "Sb", "Sb", "Ga", "Ga", "Ga", "Ga", "Ga", "Sb", "Sb", "Sb", "Sb", "Sb", "Ga", "Ga", "Ga", "Ga", "Ga", "Sb", "Sb", "Sb", "Sb", "Ga", "Ga", "Ga", "Sb", "Ga", "Hf", "Hf", "Hf", "Hf", "Hf", "Hf", "Hf", "Hf", "Ga", "Hf", "Hf", "Hf", "Hf", "Hf", "Hf", "Hf", "Hf", "Hf", "Cu", "Cu", "Cu", "Cu", "Cu", "Cu", "Cu", "Cu", "Cu", "Hf", "Hf", "Hf", "Hf", "Hf", "Hf", "Hf", "Hf", "Hf", "Hf", "Hf", "Hf", "Hf", "Hf", "Hf", "Hf", "Hf", "Hf", "Cu", "Cu", "Cu", "Cu", "Cu", "Cu", "Cu", "Cu", "Cu"], "cartesian_positions_angstrom": [[-5.16, 4.142, -17.599], [-2.214, 2.694, -17.532], [-2.29, 9.869, -17.487], [-3.684, 7.043, -17.497], [-5.162, 11.314, -17.436], [0.634, 8.424, -17.479], [-8.063, 5.603, -17.493], [-0.781, 5.565, -17.47], [-6.589, 8.458, -17.427], [-0.098, 10.65, -15.586], [-3.008, 4.864, -15.52], [-5.88, 6.229, -15.49], [-2.913, 12.112, -15.481], [1.312, 6.299, -15.393], [2.754, 9.213, -15.417], [-1.476, 7.702, -15.327], [-4.408, 9.101, -15.295], [-0.06, 3.446, -15.286], [-2.468, 2.763, -13.568], [-1.978, 10.029, -13.503], [3.453, 7.036, -13.545], [-7.832, 5.514, -13.261], [-3.909, 6.716, -13.306], [-6.541, 8.216, -13.317], [-0.197, 6.035, -12.974], [-5.193, 4.004, -12.874], [1.931, 6.665, -11.384], [-2.19, 6.434, -11.281], [-3.209, 2.323, -11.098], [-1.431, 10.731, -10.95], [-6.454, 8.58, -10.357], [-6.37, 4.536, -10.129], [2.072, 8.824, -9.926], [-2.091, 8.563, -9.735], [-2.265, 4.345, -9.724], [-8.598, 4.381, -8.588], [0.14, 4.266, -8.582], [-4.453, 8.69, -8.526], [-4.462, 4.378, -8.284], [0.074, 8.58, -8.224], [-0.011, 10.833, -6.841], [-4.365, 6.583, -6.868], [-4.347, 10.876, -6.984], [0.032, 2.156, -6.949], [0.035, 6.357, -6.876], [2.168, 6.504, -5.366], [-2.168, 2.168, -5.366], [-2.168, 6.504, -5.366], [-2.168, 10.84, -5.366], [-6.504, 6.504, -5.366], [2.168, 8.672, -3.833], [-2.168, 4.336, -3.833], [-2.168, 8.672, -3.833], [-6.504, 4.336, -3.833], [-6.504, 8.672, -3.833], [-4.336, 8.672, -2.3], [0.0, 0.0, -2.3], [0.0, 4.336, -2.3], [0.0, 8.672, -2.3], [-4.336, 4.336, -2.3], [-4.336, 10.84, -0.766], [0.0, 2.168, -0.766], [0.0, 6.504, -0.766], [0.0, 10.84, -0.766], [-4.336, 6.504, -0.766], [-2.168, 6.504, 0.766], [-2.168, 10.84, 0.766], [-6.504, 6.504, 0.766], [2.168, 6.504, 0.766], [-2.168, 2.168, 0.766], [-2.168, 8.672, 2.3], [-6.504, 4.336, 2.3], [-6.504, 8.672, 2.3], [2.168, 8.672, 2.3], [-2.168, 4.336, 2.3], [0.0, 4.336, 3.833], [0.0, 8.672, 3.833], [-4.336, 4.336, 3.833], [-4.336, 8.672, 3.833], [0.0, 0.0, 3.833], [0.0, 6.504, 5.366], [0.0, 10.84, 5.366], [-4.336, 6.504, 5.366], [-4.336, 10.84, 5.366], [0.0, 2.168, 5.366], [-6.486, 6.501, 6.91], [2.169, 6.544, 6.907], [-2.176, 2.078, 6.946], [-2.217, 6.563, 6.871], [-2.132, 10.784, 6.866], [-2.17, 4.347, 8.312], [-6.449, 8.709, 8.409], [-6.467, 4.271, 8.38], [-2.171, 8.676, 8.494], [2.089, 8.62, 8.667], [-0.004, 4.986, 9.67], [-4.34, 9.671, 9.722], [-0.142, 7.497, 9.883], [-4.25, 12.207, 9.829], [-4.273, 4.294, 9.947], [-5.756, 6.121, 11.638], [-0.056, 3.277, 11.719], [-4.323, 2.308, 12.054], [-1.46, 7.725, 12.316], [-1.135, 0.679, 11.938], [-3.094, 4.709, 12.451], [-7.375, 3.952, 12.112], [-4.654, 9.382, 12.387], [1.656, 6.208, 12.881], [-2.241, 10.165, 13.88], [0.877, 8.639, 13.838], [1.868, 3.677, 13.965], [-3.831, 6.969, 13.916], [-1.918, 2.589, 13.968], [-0.739, 5.382, 13.92], [3.768, 7.52, 14.034], [-5.451, 4.329, 14.082], [0.654, 1.254, 14.891], [1.401, 6.344, 15.88], [-4.421, 9.241, 15.841], [-1.477, 7.803, 15.732], [-0.039, 10.698, 15.945], [-2.955, 4.869, 15.951], [-5.734, 6.391, 16.277], [2.692, 9.239, 16.264], [-0.109, 3.536, 16.268], [-2.92, 11.987, 16.294], [-3.455, 7.163, 17.57], [-0.843, 5.833, 17.597], [2.153, 4.327, 17.712], [-5.001, 4.138, 17.732], [-2.356, 2.816, 17.812], [0.647, 1.274, 17.804], [-2.182, 9.707, 17.59], [0.459, 8.414, 17.639], [3.437, 6.944, 17.687], [-1.528, 7.79, 19.492], [1.332, 6.36, 19.436], [-4.388, 9.226, 19.404], [-2.962, 4.955, 19.458], [-0.085, 3.479, 19.473], [-5.849, 6.353, 19.475], [-0.107, 10.656, 19.438], [2.794, 9.217, 19.482], [-2.97, 12.111, 19.474], [-3.706, 7.093, 21.541], [-0.801, 5.624, 21.547], [2.092, 4.189, 21.497], [-5.146, 4.176, 21.506], [-2.258, 2.734, 21.491], [0.643, 1.284, 21.49], [-2.26, 9.966, 21.522], [0.635, 8.514, 21.534], [3.531, 7.049, 21.501], [-5.929, 6.358, 23.228], [-2.974, 4.884, 23.213], [-0.04, 3.424, 23.233], [-3.007, 12.201, 23.281], [-0.052, 10.731, 23.262], [2.864, 9.266, 23.203], [-4.501, 9.238, 23.308], [-1.537, 7.764, 23.313], [1.386, 6.295, 23.271]]}}, {"contact_face": "(101)", "contact_strains_percent": [4.4, -1.5], "area_angstrom2": 56.4, "formula": "Cu12Ga21Hf30Sb24", "electron_barrier_eV": 0.36, "hole_barrier_eV": 0.18, "interface_energy_J_per_m2": 0.26, "depth_of_the_deepest_atom_whose_bonding_differs_from_the_bulks_angstrom": 3.5, "k_mesh": [6, 4, 1], "largest_force_eV_per_angstrom": 0.093, "relaxation_settled": true, "thickest_mixed_layer_angstrom": 1.4, "contact_atoms": 42, "contact_atoms_over_3.6_angstrom_from_the_semiconductors": 24, "structure_from_the_learned_potential": {"lattice_angstrom": [[4.336, 4.336, 0.0], [-8.672, 4.336, 0.0], [1.231, -1.934, 36.831]], "species": ["Hf", "Hf", "Hf", "Cu", "Cu", "Cu", "Hf", "Hf", "Hf", "Hf", "Hf", "Hf", "Sb", "Sb", "Hf", "Hf", "Sb", "Ga", "Ga", "Ga", "Sb", "Sb", "Sb", "Ga", "Ga", "Ga", "Sb", "Sb", "Sb", "Ga", "Ga", "Ga", "Sb", "Sb", "Sb", "Ga", "Ga", "Ga", "Sb", "Sb", "Sb", "Ga", "Ga", "Ga", "Sb", "Sb", "Sb", "Ga", "Ga", "Ga", "Sb", "Sb", "Sb", "Ga", "Ga", "Ga", "Sb", "Hf", "Sb", "Hf", "Hf", "Hf", "Sb", "Cu", "Cu", "Cu", "Hf", "Hf", "Hf", "Hf", "Hf", "Hf", "Cu", "Cu", "Cu", "Hf", "Hf", "Hf", "Hf", "Hf", "Hf", "Cu", "Cu", "Cu", "Hf", "Hf", "Hf"], "cartesian_positions_angstrom": [[-5.393, 7.59, -14.965], [-2.545, 1.82, -14.941], [-3.986, 4.696, -14.891], [0.715, 3.843, -14.052], [-0.799, 6.521, -13.982], [-6.593, 4.832, -13.989], [-1.734, 3.884, -12.839], [-0.487, 0.981, -12.708], [-3.377, 6.835, -12.784], [2.21, 2.658, -12.168], [0.96, 5.76, -11.924], [-4.819, 4.204, -11.941], [-1.567, 5.837, -10.496], [-7.227, 4.812, -10.329], [-0.533, 2.865, -10.073], [-4.384, 6.393, -9.85], [2.254, 4.37, -9.771], [-3.311, 3.539, -9.67], [0.038, -0.082, -8.009], [-0.193, 4.773, -8.225], [-4.336, 6.113, -6.935], [-0.018, 2.247, -6.908], [0.032, 6.944, -6.864], [-2.168, 2.168, -5.366], [-2.168, 6.504, -5.366], [2.168, 2.168, -5.366], [-2.168, 4.336, -3.833], [-6.504, 4.336, -3.833], [2.168, 4.336, -3.833], [4.336, 4.336, -2.3], [0.0, 4.336, -2.3], [-4.336, 4.336, -2.3], [0.0, 2.168, -0.766], [0.0, 6.504, -0.766], [-4.336, 6.504, -0.766], [-2.168, 6.504, 0.766], [2.168, 2.168, 0.766], [-2.168, 2.168, 0.766], [-6.504, 4.336, 2.3], [2.168, 4.336, 2.3], [-2.168, 4.336, 2.3], [0.0, 4.336, 3.833], [-4.336, 4.336, 3.833], [0.0, 0.0, 3.833], [0.0, 6.504, 5.366], [-4.336, 6.504, 5.366], [0.0, 2.168, 5.366], [2.147, 2.216, 6.916], [-2.118, 2.188, 6.99], [-2.193, 6.504, 6.818], [-6.516, 4.301, 8.35], [-2.047, 4.47, 8.448], [2.206, 4.293, 8.586], [-4.315, 3.764, 9.652], [0.035, 5.315, 10.085], [-4.062, 8.417, 10.224], [-0.889, 2.333, 10.97], [2.262, 3.896, 11.63], [-4.985, 5.581, 11.87], [-3.546, 2.823, 12.081], [0.929, 1.178, 12.874], [-0.465, 4.364, 12.938], [-1.952, 7.009, 13.082], [-1.713, 1.424, 13.671], [-4.604, 7.553, 13.891], [-3.015, 4.665, 14.015], [1.645, 3.489, 14.888], [-5.557, 4.996, 14.932], [-4.043, 2.122, 15.079], [-2.727, 6.729, 15.904], [0.19, 0.904, 15.871], [-1.224, 3.742, 15.838], [-5.284, 6.981, 16.884], [-2.368, 1.062, 16.989], [-3.745, 4.35, 16.83], [-6.294, 4.491, 17.984], [0.868, 3.037, 17.976], [-0.608, 5.903, 17.966], [-3.474, 6.21, 18.913], [-0.535, 0.348, 18.879], [-2.097, 3.243, 18.812], [-6.055, 6.49, 19.998], [1.273, 5.154, 19.928], [-4.593, 3.518, 20.032], [-7.082, 4.028, 21.064], [0.068, 2.545, 20.92], [-1.327, 5.359, 20.92]]}, "structure_relaxed_in_r2scan": {"lattice_angstrom": [[4.336, 4.336, 0.0], [-8.672, 4.336, 0.0], [1.219, -1.956, 36.836]], "species": ["Hf", "Hf", "Hf", "Cu", "Cu", "Cu", "Hf", "Hf", "Hf", "Hf", "Hf", "Hf", "Sb", "Sb", "Hf", "Hf", "Sb", "Ga", "Ga", "Ga", "Sb", "Sb", "Sb", "Ga", "Ga", "Ga", "Sb", "Sb", "Sb", "Ga", "Ga", "Ga", "Sb", "Sb", "Sb", "Ga", "Ga", "Ga", "Sb", "Sb", "Sb", "Ga", "Ga", "Ga", "Sb", "Sb", "Sb", "Ga", "Ga", "Ga", "Sb", "Sb", "Sb", "Ga", "Ga", "Ga", "Sb", "Hf", "Sb", "Hf", "Hf", "Hf", "Sb", "Cu", "Cu", "Cu", "Hf", "Hf", "Hf", "Hf", "Hf", "Hf", "Cu", "Cu", "Cu", "Hf", "Hf", "Hf", "Hf", "Hf", "Hf", "Cu", "Cu", "Cu", "Hf", "Hf", "Hf"], "cartesian_positions_angstrom": [[-5.371, 7.61, -14.953], [-2.519, 1.82, -14.94], [-3.966, 4.719, -14.894], [0.701, 3.858, -14.053], [-0.793, 6.509, -13.982], [-6.574, 4.888, -13.99], [-1.754, 3.895, -12.857], [-0.493, 1.048, -12.738], [-3.338, 6.893, -12.792], [2.241, 2.693, -12.195], [0.978, 5.784, -11.955], [-4.786, 4.247, -11.951], [-1.587, 5.836, -10.503], [-7.238, 4.811, -10.38], [-0.604, 2.852, -10.085], [-4.393, 6.419, -9.851], [2.221, 4.359, -9.783], [-3.35, 3.586, -9.649], [0.061, -0.076, -8.029], [-0.226, 4.692, -8.19], [-4.341, 6.104, -6.94], [-0.019, 2.224, -6.892], [0.031, 6.914, -6.897], [-2.168, 2.168, -5.366], [-2.168, 6.504, -5.366], [2.168, 2.168, -5.366], [-2.168, 4.336, -3.833], [-6.504, 4.336, -3.833], [2.168, 4.336, -3.833], [4.336, 4.336, -2.3], [0.0, 4.336, -2.3], [-4.336, 4.336, -2.3], [0.0, 2.168, -0.766], [0.0, 6.504, -0.766], [-4.336, 6.504, -0.766], [-2.168, 6.504, 0.766], [2.168, 2.168, 0.766], [-2.168, 2.168, 0.766], [-6.504, 4.336, 2.3], [2.168, 4.336, 2.3], [-2.168, 4.336, 2.3], [0.0, 4.336, 3.833], [-4.336, 4.336, 3.833], [0.0, 0.0, 3.833], [0.0, 6.504, 5.366], [-4.336, 6.504, 5.366], [0.0, 2.168, 5.366], [2.151, 2.217, 6.912], [-2.12, 2.197, 6.987], [-2.187, 6.5, 6.812], [-6.503, 4.305, 8.338], [-2.037, 4.475, 8.459], [2.213, 4.301, 8.579], [-4.317, 3.775, 9.685], [0.067, 5.323, 10.066], [-4.044, 8.464, 10.21], [-0.885, 2.376, 10.906], [2.319, 3.924, 11.66], [-4.997, 5.572, 11.93], [-3.495, 2.784, 12.086], [0.896, 1.161, 12.849], [-0.499, 4.358, 12.935], [-1.972, 6.978, 13.055], [-1.686, 1.424, 13.734], [-4.57, 7.519, 13.956], [-3.068, 4.701, 13.906], [1.636, 3.462, 14.885], [-5.581, 4.938, 14.94], [-4.058, 2.092, 15.072], [-2.725, 6.679, 15.934], [0.185, 0.887, 15.891], [-1.243, 3.731, 15.841], [-5.28, 6.941, 16.821], [-2.379, 1.112, 16.968], [-3.757, 4.308, 16.886], [-6.326, 4.489, 17.976], [0.859, 3.046, 17.951], [-0.624, 5.886, 17.965], [-3.475, 6.212, 18.913], [-0.53, 0.359, 18.876], [-2.069, 3.232, 18.845], [-6.058, 6.493, 19.992], [1.264, 5.124, 19.931], [-4.579, 3.572, 20.018], [-7.106, 4.022, 21.057], [0.057, 2.538, 20.932], [-1.34, 5.386, 20.918]]}}], "notes_on_the_results": {"notes": ["in cell 3 the two interfaces together are rich in the semiconductor's anions, as the search could choose among a face's endings and add atoms; a real contact with fewer to draw on could have another barrier", "the chemical potentials given are in the middle of the range that the two crystals allow; the search could add or remove atoms at those, as if from a reservoir, and the interface energy includes what that gained; had the two crystals been their only source, with pure elements left over, the same cells would give about 0.4 J/m², or less if those elements reacted in turn", "the calculated gap is 0.2 to 0.4 eV narrower than the measured one"]}, "run_times": ["structure search with the learned potential PET-MAD, 3 runs (68 to 163 atoms): 337 to 965 s each on 16 vCPUs (AMD EPYC, Intel Xeon).", "r²SCAN relaxation in our DFT code, 2 runs (68 to 87 atoms): 78 to 126 s each on 16 vCPUs (AMD EPYC, Intel Xeon).", "r²SCAN single point in our DFT code (68 atoms): 492 s on 16 vCPUs (Intel Xeon).", "r²SCAN relaxation in our DFT code (163 atoms): 284 s on 60 vCPUs (AMD EPYC).", "r²SCAN single point in our DFT code (163 atoms): 311 s on 60 vCPUs (AMD EPYC).", "r²SCAN single point in our DFT code (87 atoms): 175 s on 16 vCPUs (AMD EPYC)."]}